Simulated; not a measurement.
{"material": "amorphous C₈₃H₁₇ at 1.898 g/cm³", "family": "covalent amorphous films", "design": {"base": "C", "second": "H", "second_percent": 17, "third": null, "third_percent": 0, "fourth": null, "fourth_percent": 0, "packing": 61}, "nominal_atomic_percent": {"C": 83.0, "H": 17.0}, "method": "Learned potentials (NEPs) cooled 6 melts of about 117 atoms (starting temperature 4000 K) at 35 to 140 K/ps, at the design's density. Of several coolings of each, the amorphous one of lowest energy was annealed by the learned potential PET-MAD. The amorphous ones were 5 from NEP89. r²SCAN+rVV10 then relaxed each glass's atoms at 0 K. Springs hindered gas molecules from forming while it was hot, and where there is Si they also hinder any O from bonding to C or H. The density is an input. So fast a quench leaves far more dangling bonds than a real film has, and the composition may really crystallise or unmix. VASP then calculated the cells in r²SCAN+rVV10 at one k-point, without spin. A cell counts as relaxed if no force is over 0.15 eV/Å. A learned potential proposes how the ions follow a strain or a field, and directions in which it slides are pinned. That can leave one cell's modulus a fifth too high. The moduli are Voigt's averages, an upper bound. Neighbours are counted within 0.4 Å of the sum of their covalent radii but not across four-membered rings, and their means are over the atoms other than hydrogen. The mean bond length averages each kind of bond's median, and leaves out bonds to hydrogen. The formation energy is from the elements' crystals and molecules, whose runs had their own cutoff and k-meshes, with no correction. The electrons' responses are plain r²SCAN's. The spectrum is of independent electrons on a finer mesh, with the empty bands raised by HSE06's shift. The index is at 633 nm, from ε∞ in a finite field, with that spectrum's dispersion. A defect's absorption can pull a cell's index below √ε∞.", "check_against_measurements": {"summary": "Against measurements on deposited films, at their measured densities, this method's mean error, and its root-mean-square error in a change, were: Young's modulus 15% high and 31% (9 cases, and 4 with no value); index 31% high and 76% (10 cases, and 7 with no value); dielectric constant κ 4% low and 23% (13 cases, and 1 with no value). Over amorphous materials of all sorts, they were 1% high and 2% for 50 bond lengths, and 1% high and 13% for 53 coordination numbers. The index did no better than predicting no change. No formation energy or thermal conductivity was compared.", "properties": {"Young's modulus": {"bar": "missed, with an error in a change of 31%, against a bar of 22% and 143% for predicting no change", "least_change_taken_as_resolved": "37%"}, "dielectric constant κ": {"bar": "missed, with an error in a change of 23%, against a bar of 15% and 40% for predicting no change", "least_change_taken_as_resolved": "27%"}, "mean bond length": {"bar": "missed, with an error in a change of 2.7% among films, against a bar of 2% and 22% for predicting no change", "least_change_taken_as_resolved": "4%"}, "mean coordination number": {"bar": "missed, with an error in a change of 13% (15% among films), against a bar of 10% and 69% for predicting no change", "least_change_taken_as_resolved": "17%"}}, "failed": {"refractive index": "an error in a change of 76%, against a bar of 3.5% and 18% for predicting no change"}}, "caution": "Some of these results are doubtful; see the notes after them.", "density_g_per_cm3": {"mean": 1.898, "standard_error": 0.0, "cells": 5}, "youngs_modulus_gpa": {"mean": 168.178, "standard_error": 11.897, "cells": 5}, "mean_coordination": {"mean": 3.101, "standard_error": 0.022, "cells": 5}, "mean_bond_length_angstrom": {"mean": 1.44, "standard_error": 0.005, "cells": 5}, "formation_energy_ev_per_atom": {"mean": 0.396, "standard_error": 0.015, "cells": 5}, "pressure_gpa": {"mean": -1.744, "standard_error": 1.12, "cells": 5}, "reuss_lower_bound_on_youngs_modulus_gpa": 124.388, "neighbours": {"C": {"C": {"number": 2.894, "median_distance_angstrom": 1.44}, "H": {"number": 0.207, "median_distance_angstrom": 1.088}}, "H": {"C": {"number": 1.0, "median_distance_angstrom": 1.088}}}, "notes_on_the_results": {"remarks": ["1 of the 6 melts ended with crystallites or stacked layers, and is left out.", "Cell 1 gave no response to a field. Its gap in r²SCAN is under 0.25 eV, which is too narrow for a finite field.", "Cell 2 gave no response to a field. Its gap in r²SCAN is under 0.25 eV, which is too narrow for a finite field.", "Cell 3 gave no response to a field. Its ε∞ was very uneven or far too large, as a level in the gap can make it, and is left out.", "Cell 4 gave no response to a field. The electrons didn't reach self-consistency.", "HSE06's highest filled and lowest empty levels at Γ, which may be a defect's, lie 0.24, 0.23, 0.38, 0.73 eV apart in the cells. It puts the six levels on each side of the gap 0.48 eV further apart, on average, than r²SCAN does."]}, "run_times": ["melt and quenches on learned NEPs in LAMMPS, and an anneal on PET-MAD-S 1.6, 6 runs (110 to 117 atoms): 6,077 to 9,390 s each on 4 vCPUs (AMD EPYC).", "r²SCAN+rVV10 relaxation in VASP, 5 runs (116 to 117 atoms): 259 to 521 s each on 16 vCPUs (AMD EPYC).", "r²SCAN response to a field in VASP, with no result, 3 runs: 37 to 4,838 s each on 16 vCPUs (AMD EPYC, Intel Xeon).", "r²SCAN+rVV10 elastic constants in VASP, 5 runs (116 to 117 atoms): 586 to 855 s each on 16 vCPUs (AMD EPYC).", "HSE06 levels in VASP, 4 runs (116 to 117 atoms): 53 to 772 s each on 16 vCPUs (AMD EPYC, Intel Xeon).", "r²SCAN optical spectrum in VASP, 4 runs (116 to 117 atoms): 353 to 602 s each on 16 vCPUs (AMD EPYC).", "r²SCAN response to a field in VASP (117 atoms): 3,220 s on 16 vCPUs (AMD EPYC).", "a step, with no result: 9,047 s on 16 vCPUs (AMD EPYC).", "r²SCAN+rVV10 force constants in VASP (117 atoms): 616 s on 16 vCPUs (AMD EPYC)."]}